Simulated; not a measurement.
{"defect": "a vacancy of N", "passivant": "H", "place": "1.5 Å into the GaN from interface 1, the Ga face, (0001), of GaN under HfO₂", "stack": "HfO₂ on GaN(0001)", "series": ["the passivants of one N vacancy (at N124, a vacancy of N) in a stack of HfO₂ on GaN(0001), by the passivant"], "model": "The clean cell has 263 atoms and is 11.5 × 11.5 Å in the plane. It repeats 13 Å of GaN and 10 Å of amorphous HfO₂, with no vacuum. The cell is a periodic stack of 13 Å of GaN(0001), at its own r²SCAN lattice in the plane, and 10 Å of amorphous HfO₂, of about 9.7 g/cm³. The channel's two faces have 14 Ga–O, 12 N–Hf, 3 N–H and 1 Ga–H bonds. The film has just enough oxygen to close every shell. The learned potentials NEP89 and PET-MAD melted the film and cooled it over about 110 ps, with restraints that kept the faces' chosen bonds, the layers and a small dipole, and kept it from crystallising. It was chosen from several such quenches for a clean gap and a weak field in the channel, in r²SCAN. r²SCAN made and undid 12 defects in it, to let it settle, and relaxed its atoms and its period. A real interface has many local structures, and this is only one model.", "method": "Plane-wave PAW DFT in our DFT code, with waves that fade out about a cutoff of 510 eV and end at 561, the one k-point (¼, ¼, ¼) and 0.01 eV of Gaussian smearing. The meta-GGA r²SCAN and the screened hybrid HSE06 each relaxed all the atoms, at a fixed lattice. The learned potential PET-MAD, which knows no charge, relaxed 86 starts of the bare defect and 48 with the passivant, and proposed their forms. Rough neutral single points, and then the relaxed states' orbitals, suggested which charges could be stable with the Fermi level between about -1.1 and 4.5 eV on HSE06's scale below. No charge past ±4 was tried, nor past ±2 in a cell that differs from the clean one only by an O atom or an added H. r²SCAN relaxed the likeliest forms, and any that were built by rule, with the charge +3, +2, +1, 0, −1, −2, −3 or −4 when bare and +4, +3, +2, +1, 0, −1 or −2 with the passivant. In each charge that the bare defect or the passivated one held, it also relaxed any new form among the lowest two that another learned potential found from those forms and 32 or more distortions. For the bare and the passivated defect that search had two rounds, whose starts and forms are counted together, repeats included. The second had more and other distortions, and handed up to twice as many forms to r²SCAN. Since the first binding energies suggested that the two cells had settled differently, each was then also started from the other's stable states, with the passivant taken out or put in as ions. HSE06 relaxed the lowest of them, and further starts. Each charge's lowest state was then solved again with a free spin and a search for lower electronic states. A charge counts only if it stays at the defect, and its periodic images are removed by this study's own solution of Komsa and Pasquarello's model for layered dielectrics. The single points are only of the charges that HSE06 holds. So small a cell can't show a shallow level. A layer's band edges are calculated apart, in the same functional on a k-mesh, and lined up by the potential at its inner atoms. They are the bulk material's, and lack a thin layer's confinement, though a monolayer's are those of the lone sheet. A crystal's have r²SCAN's shift from spin–orbit coupling, which nothing else has, and a glass's lie in the tails of its bands. No energy has vibrations or temperature.", "known_errors": "Against 10 measured activation energies of H₂'s reaction with dangling bonds and of the H's loss, with zero-point terms, HSE06 was 0.35 eV off on average (16% of their size). That missed our marks, but beat predicting no change between like cases. The others' mean misses were: HISS 0.36 eV (17%), r²SCAN 0.39 eV (18%). At the Si and Ge of a channel, its barriers counted from H₂ in the gas were on average 0.33 eV too low (21%), and its energies to free an H atom 0.48 eV too high (18%). Some of the measured barriers count from H₂ dissolved in the oxide, which could move that first error by 0.1 eV (6%) either way. Those are all in Si, SiGe, SiC or SiO₂, and no other material's, passivant's or step's energy was checked. r²SCAN's anharmonic X–H stretches were on average 2.6% from 12 measured ones, some of them on free surfaces. That failed our check, as it did no better between like cases than predicting no change. Against 10 measured levels of dangling bonds at Si and SiC under SiO₂, HSE06 was 0.58 eV off on average (28% of the gap). That failed our check, as it did no better between like cases than predicting no change. On Si its +1/0 levels were on average 0.31 eV too low (28%), and its 0/−1 levels 0.13 eV too high (12%). On SiC those of a C adatom over a second-layer C, which may not be the measured centre, were 2.01 eV too high (62%). On the hollow site, which was tried afterwards, its +1/0 level was 0.43 eV too low (13%), and its 0/−1 level 0.92 eV too high (28%). Against 46 measured levels of main-group defects in bulk crystals, placed in the middle of such stacks' channels, HSE06 gave a value for 43, and was 0.13 eV off on average (7% of the gap). That missed our marks, but beat predicting no change between like cases. Against 24 measured levels of transition metals placed likewise, HSE06 was 0.18 eV off on average (13% of the gap). That passed our check. Against 9 measured levels in insulators, which are less surely assigned, HSE06 gave a value for 7, and was 0.54 eV off on average (8% of the insulator's calculated gap), mostly too low. That missed our marks, but beat predicting no change between like cases. Against 36 measured valence offsets at insulators, HSE06 was 0.73 eV off on average (36% of their size), mostly too low. That missed our marks, but beat predicting no change between like cases. HSE06's isotropic hyperfine couplings were a median of 22% from 9 measured ones. That missed our marks, but beat predicting no change between like cases. This stack's HSE06 barrier for holes from GaN into amorphous HfO₂, at its (0001) face, is 0.45 eV (75%) over the median of 5 laboratories' measurements, which span 1.1 eV. This stack's HSE06 barrier for holes from GaN into amorphous HfO₂, at its (000-1) face, is 0.71 eV (51%) under one laboratory's measurement. A 4×4 k-mesh moved r²SCAN's formation energies of seven defects by up to 0.03 eV (about 1%) in a stack on Si that is 12 Å wide, and a Si vacancy's by 0.18 eV (about 5%) in one of 11 Å. The search for forms had one round unless the method says two, and it can miss a lower one, above all in a glass. After one round, a harder search put some charge over 0.1 eV lower in r²SCAN in 18 of 70 random defects, by 0.55 eV on average (19% of those formation energies) and up to 1.3. After two, a third round did so in 8 of 50 others, by 0.47 eV on average (23% of those formation energies) and up to 1.0. A state with fewer than two unpaired electrons had our DFT code's light search for lower electronic states, and its standard one lowered none of 180 such states. In 139 defects, VASP's r²SCAN levels on the same structures differed by 0.02 eV on average (0.8% of the first layer's HSE06 gap). In 73 cases drawn at random, a wider search from another seed found a passivated form over 0.1 eV lower in r²SCAN for 21, by up to 3.44 eV (74% of its binding energy). In 69 cases, VASP's r²SCAN binding energy on the same structures differed by 0.03 eV on average (0.5%).", "notes": ["In HSE06's charge +4 the passivant has left the vacancy's neighbours, and bonds only to O235. The stack's own O153 lies within 1.2 Å of the vacant site, so that charge's energies and levels aren't those of an open vacancy.", "In HSE06's charge +3 the passivant has left the vacancy's neighbours, and bonds only to O157. The stack's own O153 lies within 1.2 Å of the vacant site, so that charge's energies and levels aren't those of an open vacancy.", "In HSE06's charge +2 the passivant has left the vacancy's neighbours, and bonds only to O157. The stack's own O153 lies within 1.2 Å of the vacant site, so that charge's energies and levels aren't those of an open vacancy.", "This site's other passivants may count from the higher form, so their energies needn't compare with these.", "The lone interstitial: In HSE06's charge +1 it brings the new bonds N13–Ga58 and N73–H264. In HSE06's charge −1 it brings the new bonds Ga55–H264, Ga56–H264 and Ga58–H264.", "At a level outside the gap of GaN, one of the two charges would in time give its carrier to those bands. It stays at the defect here, since this thin cell's gap is wider or its own atoms hold it.", "Bare: In HSE06's charge +3, +2 and +1 a neighbouring O has moved into the vacant site and left its own, which makes another defect. So a level between such a charge and another joins two different defects.", "Bare: In HSE06 these atoms have left their sites in the clean stack, by up to 2.9 Å: in charge +3, O162. The energies and levels of such a charge include that rearrangement.", "Bare: In HSE06's charge +2 and +1 the stack has rebonded well beyond the defect, and an atom over 5 Å away has moved by over 1 Å. Its energy and levels include that rearrangement.", "With the passivant: In HSE06 these atoms have left their sites in the clean stack, by up to 3.2 Å: in charge +4, O162; in charge +3, +2 and +1, O153; in charge 0, −1 and −2, H264. The energies and levels of such a charge include that rearrangement.", "With the passivant: In HSE06's charge +3, +2 and +1 the stack has rebonded well beyond the defect, and an atom over 5 Å away has moved by over 1 Å. Its energy and levels include that rearrangement.", "With the passivant: In charge +4 it lies 1.7 Å into the amorphous HfO₂ from interface 1, the Ga face, (0001), of GaN under HfO₂.", "With the passivant: In charge +3 it lies 0.9 Å into the amorphous HfO₂ from interface 1, the Ga face, (0001), of GaN under HfO₂.", "With the passivant: In charge +2 it lies 0.9 Å into the amorphous HfO₂ from interface 1, the Ga face, (0001), of GaN under HfO₂.", "With the passivant: In charge 0 it lies 0.1 Å into the GaN from interface 1, the Ga face, (0001), of GaN under HfO₂.", "With the passivant: In charge −1 it lies 0.0 Å into the GaN from interface 1, the Ga face, (0001), of GaN under HfO₂.", "With the passivant: In charge −2 it lies 0.0 Å into the GaN from interface 1, the Ga face, (0001), of GaN under HfO₂."], "conventions": "Edges, levels and orbitals count from each functional's own valence edge of GaN, where that layer comes nearest to the bare defect, though a lone interstitial inside that layer counts from the edge at its own place. A built-in field makes that edge vary with depth, which moves any energy that changes the charge. A binding energy is what it takes to remove the passivant, and a reaction energy is negative where passivation gives energy off. An energy at an edge or at mid-gap has the Fermi level there in GaN, and each defect in its lowest held charge. Atoms keep their numbers in the clean stack, added ones follow those, and z runs across the layers. Each near atom is at its periodic image nearest the defect, so a bond may cross the cell's edge. An IAO charge is an atom's charge in our DFT code's intrinsic atomic orbitals.", "band_edges_eV": {"HSE06": {"GaN": {"valence": 0.0, "conduction": 3.21}, "amorphous HfO₂": {"valence": -1.06, "conduction": 4.49}}, "HISS": {"GaN": {"valence": 0.0, "conduction": 4.06}, "amorphous HfO₂": {"valence": -1.25, "conduction": 5.11}}, "TASK": {"GaN": {"valence": 0.0, "conduction": 3.11}, "amorphous HfO₂": {"valence": -0.94, "conduction": 4.38}}, "r²SCAN": {"GaN": {"valence": 0.0, "conduction": 2.36}, "amorphous HfO₂": {"valence": -0.85, "conduction": 3.59}}, "G₀W₀ from HSE06, in the bulk crystal, on HSE06's scale, with no like correction to the defect's levels": {"known_error": "G₀W₀'s edges aren't shown to be better than the hybrids'. It has no vertex terms or vibrations, its gap of Si is 1.41 eV, or 26% over the 1.12 measured at room temperature, and a start from r²SCAN made seven crystals' gaps 6 to 15% narrower.", "GaN": {"valence": -0.8, "conduction": 3.11}}}, "binding_energy_eV": {"against a free H atom": {"with both in charge +3": {"HSE06": 1.64, "HISS": 1.61, "r²SCAN": 1.8}, "with both in charge +2": {"HSE06": 2.53, "HISS": 2.54, "r²SCAN": 2.49}, "with both in charge +1": {"HSE06": 0.43, "HISS": 0.46, "r²SCAN": 0.57}, "with both in charge 0": {"HSE06": 2.74, "HISS": 2.87, "r²SCAN": 2.8}, "with both in charge −1": {"HSE06": 1.96, "HISS": 2.02, "r²SCAN": 2.08}, "with both in charge −2": {"HSE06": 2.6, "HISS": 2.66, "r²SCAN": 2.61}, "at the valence edge": {"HSE06": 4.73, "HISS": 5.14, "r²SCAN": 4.16}, "at mid-gap": {"HSE06": 3.12, "HISS": 3.12, "r²SCAN": 2.98}, "at the conduction edge": {"HSE06": 1.25, "HISS": 1.97, "r²SCAN": 1.09}}, "against interstitial H, as found at one place 5.1 Å into the GaN": {"at the conduction edge, where HSE06 gives that the charge −1": {"HSE06": 0.58, "r²SCAN": 0.45}}}, "reaction_energy_at_mid-gap_eV": {"exchanging atoms with H₂ molecules": {"HSE06": -0.85, "HISS": -0.85}}, "effect on the gap of GaN": {"bare, it has a deep level in the gap; with the passivant, it has a deep level in the gap, but in charge +4 and +2 the passivant has left the vacancy": ["HSE06", "HISS", "TASK", "r²SCAN"]}, "lowest_held_charges_as_the_Fermi_level_rises_through_that_gap": {"bare": {"HSE06": ["+3", "+1"], "HISS": ["+3", "+1"], "TASK": ["+3", "+1"], "r²SCAN": ["+3", "+1"]}, "passivated": {"HSE06": ["+4", "+2", "0"], "HISS": ["+4", "+2", "0", "−2"], "TASK": ["+4", "+2", "0", "−2"], "r²SCAN": ["+4", "+2", "0"]}}, "charge_transition_levels_eV": {"bare": {"+3/+2, which are never the lowest together in HSE06": {"HSE06": 2.12, "HISS": 2.5, "TASK": 1.51, "r²SCAN": 1.41}, "+3/+1": {"HSE06": 1.79, "HISS": 2.17, "TASK": 1.3, "r²SCAN": 1.18}, "+2/+1, which are never the lowest together in HSE06": {"HSE06": 1.46, "HISS": 1.84, "TASK": 1.09, "r²SCAN": 0.95}, "+1/0, which are never the lowest together in HSE06": {"HSE06": 4.71, "HISS": 5.33, "TASK": 4.51, "r²SCAN": 4.08}, "+1/−1": {"HSE06": 3.67, "HISS": 4.25, "TASK": 3.35, "r²SCAN": 3.07}, "0/−1, which are never the lowest together in HSE06": {"HSE06": 2.64, "HISS": 3.17, "TASK": 2.18, "r²SCAN": 2.07}, "−1/−2, which are never the lowest together in HSE06": {"HSE06": 3.83, "HISS": 4.35, "TASK": 3.59, "r²SCAN": 3.15}, "−1/−3": {"HSE06": 3.79, "HISS": 4.36, "TASK": 3.48, "r²SCAN": 3.15}, "−2/−3, which are never the lowest together in HSE06": {"HSE06": 3.75, "HISS": 4.38, "TASK": 3.38, "r²SCAN": 3.15}}, "passivated": {"+4/+3, which are never the lowest together in HSE06": {"HSE06": 3.09, "HISS": 3.54, "TASK": 2.42, "r²SCAN": 2.36}, "+4/+2": {"HSE06": 2.16, "HISS": 2.55, "TASK": 1.65, "r²SCAN": 1.54}, "+3/+2, which are never the lowest together in HSE06": {"HSE06": 1.23, "HISS": 1.56, "TASK": 0.88, "r²SCAN": 0.72}, "+2/+1, which are never the lowest together in HSE06": {"HSE06": 3.56, "HISS": 3.92, "TASK": 3.09, "r²SCAN": 2.87}, "+2/0": {"HSE06": 2.98, "HISS": 3.42, "TASK": 2.49, "r²SCAN": 2.36}, "0/−1, which are never the lowest together in HSE06": {"HSE06": 3.43, "HISS": 4.01, "TASK": 3.07, "r²SCAN": 2.78}, "0/−2": {"HSE06": 3.3, "HISS": 3.87, "r²SCAN": 2.7}, "−1/−2, which are never the lowest together in HSE06": {"HSE06": 3.18, "HISS": 3.72, "TASK": 2.77, "r²SCAN": 2.61}}}, "agreement_of_the_functionals": {"spread_of_the_binding_energy_at_mid-gap": "0.14 eV, or 4% of HSE06's binding energy", "all_give_the_reaction_with_the_elements_one_sign": true}, "bare_at_mid-gap_in_HSE06": [{"charge": "+3", "net_spin_moment_mu_B": 0, "atoms": [{"atom": "Ga142", "bonds_angstrom": {"O162": 1.879, "N128": 1.912, "N129": 1.937, "O153": 2.002}, "bond_angles_degrees": [102.9, 103.9, 107.2, 111.6, 111.7, 118.7], "iao_charge": 0.98, "iao_charge_in_the_clean_stack": 0.9}, {"atom": "Ga138", "bonds_angstrom": {"O157": 1.783, "N123": 1.902, "N133": 1.91, "O153": 2.082}, "bond_angles_degrees": [89.1, 98.1, 106.9, 113.0, 118.9, 127.3], "iao_charge": 0.96, "iao_charge_in_the_clean_stack": 0.89}, {"atom": "Ga139", "bonds_angstrom": {"O154": 1.864, "N125": 1.888, "N134": 1.894, "O153": 2.006}, "bond_angles_degrees": [103.5, 104.3, 107.5, 108.8, 114.1, 117.6], "iao_charge": 0.96, "iao_charge_in_the_clean_stack": 0.9}, {"atom": "Ga109", "bonds_angstrom": {"N97": 1.907, "N94": 1.908, "N93": 1.915, "O153": 2.014}, "bond_angles_degrees": [104.1, 105.5, 105.5, 112.5, 113.6, 114.5], "iao_charge": 0.91, "iao_charge_in_the_clean_stack": 0.85}, {"atom": "O157", "bonds_angstrom": {"Ga138": 1.783, "Hf204": 1.942}, "bond_angles_degrees": [128.6], "iao_charge": -0.77, "iao_charge_in_the_clean_stack": -0.79}, {"atom": "Ga147", "bonds_angstrom": {"N126": 1.864, "N132": 1.87, "N129": 1.882}, "bond_angles_degrees": [117.1, 118.3, 120.8], "iao_charge": 0.93, "iao_charge_in_the_clean_stack": 0.91}, {"atom": "O162", "bonds_angstrom": {"Ga142": 1.879, "Hf245": 2.005, "Hf204": 2.358}, "bond_angles_degrees": [108.5, 117.5, 123.6], "iao_charge": -0.78, "iao_charge_in_the_clean_stack": -0.81}, {"atom": "O152", "bonds_angstrom": {"Ga137": 1.896, "Hf223": 2.074, "Hf238": 2.14}, "bond_angles_degrees": [110.4, 113.3, 128.7], "iao_charge": -0.76, "iao_charge_in_the_clean_stack": -0.79}], "distances_across_the_defect_angstrom": {"Ga138–Ga109": 3.25, "Ga142–Ga138": 3.26, "Ga139–Ga109": 3.28, "Ga142–Ga139": 3.3, "Ga142–Ga109": 3.34, "Ga138–Ga139": 3.41}, "new_bonds_angstrom": {"Ga109–O153": 2.01, "Ga138–O157": 1.78, "Ga139–O153": 2.01, "Ga142–O153": 2.0, "Ga142–O162": 1.88, "O162–Hf204": 2.36, "O176–Hf221": 2.21, "Hf184–O186": 2.36, "Hf187–O232": 2.46, "O193–Hf222": 2.22, "Hf222–O234": 2.32, "Hf228–O247": 2.33}, "broken_bonds_angstrom": {"Ga142–O157": 2.92, "Ga147–O162": 3.82, "O152–Hf222": 3.34, "O153–Hf204": 3.45, "O153–Hf222": 5.65, "O157–Hf245": 4.15, "O162–Hf201": 5.26, "O176–Hf238": 2.97, "Hf178–O186": 3.32, "Hf184–O235": 3.02, "Hf226–O233": 3.22}, "largest_move_of_a_host_atom_angstrom": {"within 5 Å": 3.11, "beyond": 0.78}, "included_correction_for_periodic_images_eV": 0.4}], "passivated_in_HSE06": [{"charge": "+4", "net_spin_moment_mu_B": 0, "atoms": [{"atom": "H264", "bonds_angstrom": {"O235": 1.02}, "iao_charge": 0.37}, {"atom": "Ga142", "bonds_angstrom": {"O162": 1.887, "N128": 1.896, "N129": 1.915, "O153": 1.993}, "bond_angles_degrees": [105.4, 106.6, 107.0, 107.9, 114.1, 115.2], "iao_charge": 0.97, "iao_charge_in_the_clean_stack": 0.9}, {"atom": "O157", "bonds_angstrom": {"Ga138": 1.787, "Hf204": 1.958}, "bond_angles_degrees": [130.4], "iao_charge": -0.77, "iao_charge_in_the_clean_stack": -0.79}, {"atom": "Ga147", "bonds_angstrom": {"N126": 1.858, "N132": 1.866, "N129": 1.883}, "bond_angles_degrees": [117.6, 118.8, 120.4], "iao_charge": 0.93, "iao_charge_in_the_clean_stack": 0.91}, {"atom": "O162", "bonds_angstrom": {"Ga142": 1.887, "Hf245": 2.047, "Hf204": 2.21}, "bond_angles_degrees": [113.4, 119.9, 122.3], "iao_charge": -0.78, "iao_charge_in_the_clean_stack": -0.81}, {"atom": "O152", "bonds_angstrom": {"Ga137": 1.898, "Hf223": 2.077, "Hf238": 2.135}, "bond_angles_degrees": [110.8, 113.1, 128.4], "iao_charge": -0.76, "iao_charge_in_the_clean_stack": -0.79}, {"atom": "Hf222", "bonds_angstrom": {"O179": 2.08, "O211": 2.082, "O193": 2.091, "O218": 2.124, "O156": 2.163, "O234": 2.223, "O239": 2.257, "O235": 2.829}, "iao_charge": 1.57, "iao_charge_in_the_clean_stack": 1.64}, {"atom": "O153", "bonds_angstrom": {"Ga142": 1.993, "Ga139": 2.016, "Ga138": 2.05, "Ga109": 2.054}, "bond_angles_degrees": [103.5, 107.6, 109.7, 110.3, 111.8, 113.5], "iao_charge": -0.71, "iao_charge_in_the_clean_stack": -0.76}], "new_bonds_angstrom": {"Ga109–O153": 2.05, "Ga138–O157": 1.79, "Ga139–O153": 2.02, "Ga142–O153": 1.99, "Ga142–O162": 1.89, "O162–Hf204": 2.21, "O164–Hf228": 2.65, "O176–Hf221": 2.29, "Hf184–O186": 2.49, "Hf187–O232": 2.39, "O193–Hf222": 2.09, "Hf222–O234": 2.22, "Hf222–O239": 2.26, "Hf228–O247": 2.4, "O235–H264": 1.02}, "broken_bonds_angstrom": {"Ga142–O157": 3.31, "Ga147–O162": 3.9, "O152–Hf222": 3.74, "O153–Hf204": 3.38, "O153–Hf222": 5.88, "O157–Hf245": 4.53, "O162–Hf201": 5.39, "O176–Hf238": 2.9, "Hf178–O186": 3.31, "Hf184–O235": 3.35, "Hf226–O233": 3.24, "O240–Hf263": 3.02}, "largest_move_of_a_host_atom_angstrom": {"within 5 Å": 3.06}, "included_correction_for_periodic_images_eV": 0.59, "near_atoms_angstrom": {"O157": [1.0, -1.17, 0.76], "Ga138": [-1.39, -0.97], "O153": [1.09, 0.55, -1.47], "Ga139": [-0.3, 1.88, -0.88], "Hf204": [0.89, 0.42, 1.9], "O154": [0.0, 1.98, 0.96], "N133": [-1.18, -1.74, -1.39], "Ga149": [-2.56, -0.51, -0.63], "N134": [-2.02, 1.23, -1.36], "O241": [-0.71, -0.52, 2.75], "H264": [0.77, -2.24, 1.75], "Ga142": [2.91, 1.03, -0.81], "O162": [2.78, 1.21, 1.07], "O164": [-3.09, -0.49, 1.18], "N123": [2.03, -2.59, -1.45], "Ga109": [1.09, 0.52, -3.53], "O235": [0.67, -2.84, 2.57], "O179": [1.86, -0.59, 3.38], "O200": [0.79, 1.73, 3.5], "N128": [4.12, -0.3, -1.41], "N129": [3.28, 2.79, -1.47], "Ga137": [1.62, -4.39, -0.87], "O156": [4.06, -2.18, 1.27], "O152": [1.75, -4.61, 1.01], "Hf223": [-0.1, -4.7, 1.95], "Hf222": [3.3, -2.09, 3.29], "Hf245": [4.43, 1.38, 2.26], "O211": [4.42, -0.38, 2.93], "N132": [-5.06, 2.03, -1.46], "O234": [1.9, -2.44, 4.99], "Ga147": [5.08, 3.32, -1.28], "O218": [3.26, -4.19, 3.62], "O239": [3.82, -0.95, 5.17], "Hf238": [3.22, -5.7, 2.12], "O193": [5.3, -2.5, 3.75], "N126": [-5.92, 5.1, -1.49]}}, {"charge": "+3", "net_spin_moment_mu_B": 1, "atoms": [{"atom": "H264", "bonds_angstrom": {"O157": 1.0}, "iao_charge": 0.38}, {"atom": "Ga138", "bonds_angstrom": {"N123": 1.914, "N133": 1.917, "O153": 2.065, "Hf204": 3.221}, "bond_angles_degrees": [77.2, 108.2, 108.9, 113.9, 115.9, 124.1], "iao_charge": 0.61, "iao_charge_in_the_clean_stack": 0.89}, {"atom": "O152", "bonds_angstrom": {"Ga137": 1.888, "Hf223": 2.072, "Hf238": 2.122}, "bond_angles_degrees": [112.2, 114.6, 130.0], "iao_charge": -0.76, "iao_charge_in_the_clean_stack": -0.79}, {"atom": "Hf222", "bonds_angstrom": {"O179": 2.069, "O156": 2.094, "O211": 2.097, "O193": 2.107, "O218": 2.188, "O234": 2.261, "O239": 2.396, "O235": 2.544}, "iao_charge": 1.57, "iao_charge_in_the_clean_stack": 1.64}, {"atom": "O153", "bonds_angstrom": {"Ga142": 1.967, "Ga139": 2.033, "Ga109": 2.06, "Ga138": 2.065}, "bond_angles_degrees": [105.6, 107.6, 108.9, 110.2, 110.3, 114.0], "iao_charge": -0.71, "iao_charge_in_the_clean_stack": -0.76}, {"atom": "Hf204", "bonds_angstrom": {"O200": 1.941, "O241": 1.957, "O154": 2.018, "O179": 2.019, "O157": 2.322, "Ga138": 3.221}, "iao_charge": 1.5, "iao_charge_in_the_clean_stack": 1.54}, {"atom": "O176", "bonds_angstrom": {"Hf223": 1.999, "Hf221": 2.232, "Hf184": 2.279, "Hf194": 2.489}, "bond_angles_degrees": [93.0, 97.9, 99.5, 107.3, 117.1, 136.6], "iao_charge": -0.76, "iao_charge_in_the_clean_stack": -0.77}, {"atom": "Hf238", "bonds_angstrom": {"O155": 1.889, "O152": 2.122, "O218": 2.132, "O173": 2.133, "O158": 2.168, "O195": 2.247}, "iao_charge": 1.56, "iao_charge_in_the_clean_stack": 1.52}], "new_bonds_angstrom": {"Ga109–O153": 2.06, "Ga139–O153": 2.03, "Ga142–O153": 1.97, "O157–H264": 1.0, "O164–Hf228": 2.76, "O176–Hf221": 2.23, "Hf181–O205": 2.58, "Hf184–O186": 2.37, "O193–Hf222": 2.11, "Hf222–O234": 2.26, "Hf222–O239": 2.4, "Hf228–O247": 2.5}, "broken_bonds_angstrom": {"O152–Hf222": 3.67, "O153–Hf204": 3.42, "O153–Hf222": 5.79, "O176–Hf238": 3.02, "Hf178–O186": 3.35, "Hf184–O235": 3.12, "Hf226–O233": 3.22, "O240–Hf263": 3.18}, "largest_move_of_a_host_atom_angstrom": {"within 5 Å": 3.08, "beyond": 1.04}, "hirshfeld_spins": {"Ga138": 0.38, "Hf204": 0.2, "N133": 0.07, "N123": 0.07}, "hyperfine_couplings_MHz": [{"atom": "Ga138", "isotope": "Ga-69", "isotropic": 1436.2, "principal_values": [1343.8, 1344.1, 1620.8]}, {"atom": "Hf204", "isotope": "Hf-177", "isotropic": 109.3, "principal_values": [90.6, 91.5, 145.8]}, {"atom": "O153", "isotope": "O-17", "isotropic": -67.7, "principal_values": [-90.3, -56.4, -56.3]}, {"atom": "N133", "isotope": "N-14", "isotropic": 17.8, "principal_values": [13.5, 13.6, 26.2]}], "localised_orbitals": [{"eV": 0.1, "spin": "up", "filling": 1.0, "share_on_the_near_atoms": 0.27, "largest_shares": {"Ga138": 0.34, "Hf204": 0.12, "N133": 0.09, "N123": 0.09}}, {"eV": 2.09, "spin": "down", "filling": 0.0, "share_on_the_near_atoms": 0.28, "largest_shares": {"Ga138": 0.37, "Hf204": 0.13, "O153": 0.08, "N133": 0.07}}], "included_correction_for_periodic_images_eV": 0.33}, {"charge": "+2", "net_spin_moment_mu_B": 0, "atoms": [{"atom": "H264", "bonds_angstrom": {"O157": 1.002}, "iao_charge": 0.38}, {"atom": "Ga138", "bonds_angstrom": {"N123": 1.993, "N133": 2.009, "Hf204": 2.899}, "bond_angles_degrees": [106.1, 119.6, 132.7], "iao_charge": 0.31, "iao_charge_in_the_clean_stack": 0.89}, {"atom": "O153", "bonds_angstrom": {"Ga142": 1.92, "Ga109": 1.961, "Ga139": 1.963}, "bond_angles_degrees": [110.1, 111.6, 116.1], "iao_charge": -0.72, "iao_charge_in_the_clean_stack": -0.76}, {"atom": "O152", "bonds_angstrom": {"Ga137": 1.901, "Hf223": 2.064, "Hf238": 2.115}, "bond_angles_degrees": [112.5, 114.1, 130.2], "iao_charge": -0.76, "iao_charge_in_the_clean_stack": -0.79}, {"atom": "Hf222", "bonds_angstrom": {"O179": 2.068, "O193": 2.109, "O211": 2.111, "O156": 2.117, "O218": 2.189, "O234": 2.257, "O239": 2.4, "O235": 2.487}, "iao_charge": 1.57, "iao_charge_in_the_clean_stack": 1.64}, {"atom": "Hf204", "bonds_angstrom": {"O241": 1.952, "O154": 2.022, "O179": 2.023, "O200": 2.027, "O157": 2.409, "Ga138": 2.899}, "iao_charge": 1.51, "iao_charge_in_the_clean_stack": 1.54}, {"atom": "O176", "bonds_angstrom": {"Hf223": 1.998, "Hf221": 2.223, "Hf184": 2.243, "Hf194": 2.561}, "bond_angles_degrees": [92.3, 97.1, 100.6, 107.2, 118.0, 136.1], "iao_charge": -0.76, "iao_charge_in_the_clean_stack": -0.77}, {"atom": "Hf238", "bonds_angstrom": {"O155": 1.895, "O152": 2.115, "O173": 2.135, "O218": 2.135, "O158": 2.153, "O195": 2.237}, "iao_charge": 1.56, "iao_charge_in_the_clean_stack": 1.52}], "new_bonds_angstrom": {"Ga109–O153": 1.96, "Ga139–O153": 1.96, "Ga142–O153": 1.92, "O157–H264": 1.0, "O176–Hf221": 2.22, "Hf184–O186": 2.43, "O193–Hf222": 2.11, "Hf222–O234": 2.26, "Hf222–O239": 2.4}, "broken_bonds_angstrom": {"Ga138–O153": 2.32, "O152–Hf222": 3.64, "O153–Hf204": 3.47, "O153–Hf222": 5.89, "O176–Hf238": 3.03, "Hf178–O186": 3.32, "Hf184–O235": 3.07, "Hf226–O233": 3.19, "O240–Hf263": 3.15}, "largest_move_of_a_host_atom_angstrom": {"within 5 Å": 3.21, "beyond": 1.01}, "localised_orbitals": [{"eV": 0.51, "spin": "both", "filling": 1.0, "share_on_the_near_atoms": 0.26, "largest_shares": {"Ga138": 0.37, "Hf204": 0.13, "N133": 0.09, "N123": 0.09}}], "included_correction_for_periodic_images_eV": 0.11}, {"charge": "+1", "net_spin_moment_mu_B": 1, "atoms": [{"atom": "H264", "bonds_angstrom": {"Ga109": 1.64, "Ga142": 1.79}, "bond_angles_degrees": [144.6], "iao_charge": -0.16}, {"atom": "Ga138", "bonds_angstrom": {"O153": 1.892, "N133": 1.942, "N123": 1.956}, "bond_angles_degrees": [101.8, 115.9, 118.6], "iao_charge": 0.62, "iao_charge_in_the_clean_stack": 0.89}, {"atom": "O152", "bonds_angstrom": {"Ga137": 1.852, "Hf223": 2.031, "Hf238": 2.192}, "bond_angles_degrees": [106.8, 112.9, 130.2], "iao_charge": -0.75, "iao_charge_in_the_clean_stack": -0.79}, {"atom": "Hf222", "bonds_angstrom": {"O179": 2.081, "O211": 2.096, "O156": 2.099, "O193": 2.118, "O218": 2.17, "O239": 2.281, "O234": 2.354, "O235": 2.642}, "iao_charge": 1.57, "iao_charge_in_the_clean_stack": 1.64}, {"atom": "O153", "bonds_angstrom": {"Ga138": 1.892, "Ga139": 1.956, "Hf204": 2.095}, "bond_angles_degrees": [99.5, 107.8, 138.5], "iao_charge": -0.76, "iao_charge_in_the_clean_stack": -0.76}, {"atom": "Hf226", "bonds_angstrom": {"O244": 2.054, "O243": 2.122, "O197": 2.135, "O231": 2.178, "O182": 2.22, "O253": 2.233, "O206": 2.51, "O262": 2.83}, "iao_charge": 1.63, "iao_charge_in_the_clean_stack": 1.64}, {"atom": "O233", "bonds_angstrom": {"Hf196": 2.133, "Hf250": 2.159, "Hf214": 2.308, "Hf184": 2.635}, "bond_angles_degrees": [85.8, 86.3, 98.0, 98.4, 155.6, 156.5], "iao_charge": -0.81, "iao_charge_in_the_clean_stack": -0.82}, {"atom": "O240", "bonds_angstrom": {"Hf178": 2.018, "Hf227": 2.204, "Hf174": 2.236}, "bond_angles_degrees": [102.8, 108.8, 142.9], "iao_charge": -0.8, "iao_charge_in_the_clean_stack": -0.82}], "new_bonds_angstrom": {"Ga109–H264": 1.64, "Ga139–O153": 1.96, "Ga142–H264": 1.79, "O164–Hf228": 2.53, "O193–Hf222": 2.12, "Hf222–O234": 2.35, "Hf222–O239": 2.28, "Hf228–O247": 2.61}, "broken_bonds_angstrom": {"O152–Hf222": 3.68, "O153–Hf222": 4.93, "Hf226–O233": 3.21, "O240–Hf263": 3.02}, "largest_move_of_a_host_atom_angstrom": {"within 5 Å": 2.06, "beyond": 1.14}, "hirshfeld_spins": {"Ga138": 0.42, "N123": 0.08, "Hf204": 0.07}, "hyperfine_couplings_MHz": [{"atom": "Ga138", "isotope": "Ga-69", "isotropic": 2306.9, "principal_values": [2211.2, 2212.8, 2496.8]}, {"atom": "O153", "isotope": "O-17", "isotropic": -65.6, "principal_values": [-82.1, -57.6, -57.1]}, {"atom": "N123", "isotope": "N-14", "isotropic": 39.2, "principal_values": [35.0, 35.2, 47.6]}, {"atom": "N133", "isotope": "N-14", "isotropic": 22.3, "principal_values": [19.4, 19.5, 28.1]}], "localised_orbitals": [{"eV": 1.66, "spin": "up", "filling": 1.0, "share_on_the_near_atoms": 0.62, "largest_shares": {"Ga138": 0.42, "N123": 0.09, "O153": 0.07, "N133": 0.07}}, {"eV": 3.48, "spin": "down", "filling": 0.0, "share_on_the_near_atoms": 0.52, "largest_shares": {"Ga138": 0.31, "N123": 0.07, "O153": 0.06}}], "included_correction_for_periodic_images_eV": 0.01}, {"charge": "0", "net_spin_moment_mu_B": 0, "atoms": [{"atom": "H264", "bonds_angstrom": {"Ga138": 1.699, "Hf204": 2.042}, "bond_angles_degrees": [109.3], "iao_charge": -0.21}], "new_bonds_angstrom": {"Ga138–H264": 1.7, "O193–Hf222": 2.69, "Hf204–H264": 2.04}, "largest_move_of_a_host_atom_angstrom": {"within 5 Å": 0.34, "beyond": 0.12}, "localised_orbitals": [{"eV": 0.49, "spin": "both", "filling": 1.0, "share_on_the_near_atoms": 0.58, "largest_shares": {"Ga109": 0.17, "Ga142": 0.16, "H264": 0.09, "Ga139": 0.06}}], "included_correction_for_periodic_images_eV": 0.0}, {"charge": "−1", "net_spin_moment_mu_B": 1, "atoms": [{"atom": "H264", "bonds_angstrom": {"Ga138": 1.824, "Hf204": 2.026}, "bond_angles_degrees": [111.4], "iao_charge": -0.21}], "new_bonds_angstrom": {"Ga138–H264": 1.82, "Hf204–H264": 2.03}, "largest_move_of_a_host_atom_angstrom": {"within 5 Å": 0.19, "beyond": 0.08}, "hirshfeld_spins": {"Ga138": 0.14, "Ga142": 0.14, "Ga139": 0.13, "Ga109": 0.12}, "hyperfine_couplings_MHz": [{"atom": "Ga138", "isotope": "Ga-69", "isotropic": 1037.4, "principal_values": [1003.8, 1010.4, 1098.0]}, {"atom": "Ga142", "isotope": "Ga-69", "isotropic": 914.4, "principal_values": [880.2, 884.8, 978.2]}, {"atom": "Ga139", "isotope": "Ga-69", "isotropic": 727.6, "principal_values": [693.9, 698.3, 790.4]}, {"atom": "Ga109", "isotope": "Ga-69", "isotropic": 661.0, "principal_values": [629.6, 636.7, 716.8]}], "localised_orbitals": [{"eV": 0.42, "spin": "up", "filling": 1.0, "share_on_the_near_atoms": 0.65, "largest_shares": {"H264": 0.15, "Ga109": 0.12, "Ga142": 0.11, "Ga138": 0.05}}, {"eV": 0.69, "spin": "down", "filling": 1.0, "share_on_the_near_atoms": 0.67, "largest_shares": {"Ga109": 0.14, "H264": 0.13, "Ga142": 0.13, "Ga138": 0.06}}, {"eV": 2.66, "spin": "up", "filling": 1.0, "share_on_the_near_atoms": 0.76, "largest_shares": {"Ga142": 0.14, "Ga138": 0.13, "Ga109": 0.12, "Ga139": 0.12}}, {"eV": 3.88, "spin": "down", "filling": 0.0, "share_on_the_near_atoms": 0.65, "largest_shares": {"Ga142": 0.12, "Ga109": 0.11, "Ga138": 0.11, "Ga139": 0.1}}], "included_correction_for_periodic_images_eV": 0.06}, {"charge": "−2", "net_spin_moment_mu_B": 0, "atoms": [{"atom": "H264", "bonds_angstrom": {"Ga138": 1.849, "Hf204": 2.021}, "bond_angles_degrees": [114.8], "iao_charge": -0.2}], "new_bonds_angstrom": {"Ga109–Ga138": 2.63, "Ga138–H264": 1.85, "Ga139–Ga142": 2.71, "Hf204–H264": 2.02}, "largest_move_of_a_host_atom_angstrom": {"within 5 Å": 0.32, "beyond": 0.13}, "localised_orbitals": [{"eV": 0.65, "spin": "both", "filling": 1.0, "largest_shares": {"H264": 0.18, "Ga109": 0.1, "Ga142": 0.08, "Ga138": 0.06}}, {"eV": 2.51, "spin": "both", "filling": 1.0, "share_on_the_near_atoms": 0.72, "largest_shares": {"Ga142": 0.15, "Ga109": 0.13, "Ga138": 0.12, "Ga139": 0.1}}], "included_correction_for_periodic_images_eV": 0.26}], "hydrogen's_vibrations_in_r²SCAN": {"charge": "+4", "stretches_with_only_that_bond's_atoms_moving_per_cm": [{"bond": "O235–H264", "length_angstrom": 1.029, "with_H": {"harmonic": 2451}, "with_D": {"harmonic": 1784, "anharmonic_fundamental": 1382}}], "harmonic_modes_of_its_H_with_all_other_atoms_held_per_cm": [999, 1292, 2371], "their_zero_point_energy_eV": {"H": 0.289, "D": 0.204}}, "higher_forms_with_the_passivant": {"charge +4": {"r²SCAN": [{"eV_higher": 0.12, "net_spin_moment_mu_B": 0, "new_bonds_angstrom": {"Ga109–O153": 2.1, "Ga138–O157": 1.83, "Ga139–O153": 2.03, "Ga142–O153": 2.0, "Ga142–O162": 1.88, "O157–H264": 1.04, "O162–Hf204": 2.19, "O164–Hf228": 2.65, "O176–Hf221": 2.27, "Hf181–O205": 2.54, "Hf184–O186": 2.43, "O193–Hf222": 2.11, "Hf222–O234": 2.22, "Hf222–O239": 2.31, "Hf228–O247": 2.36}, "broken_bonds_angstrom": {"Ga142–O157": 3.33, "Ga147–O162": 3.91, "O152–Hf222": 3.69, "O153–Hf204": 3.37, "O153–Hf222": 5.81, "O157–Hf245": 4.5, "O162–Hf201": 5.42, "O176–Hf238": 2.92, "Hf178–O186": 3.32, "Hf184–O235": 3.28, "Hf226–O233": 3.25, "O240–Hf263": 3.0}}, {"eV_higher": 0.61, "net_spin_moment_mu_B": 0, "new_bonds_angstrom": {"Ga109–O153": 1.96, "Ga138–O157": 1.88, "Ga139–O153": 1.99, "Ga142–O153": 2.04, "Ga142–O162": 2.01, "O162–H264": 1.03, "O176–Hf221": 2.22, "Hf181–O205": 2.45, "Hf184–O186": 2.37, "O193–Hf222": 2.18, "Hf222–O234": 2.23, "Hf222–O239": 2.59, "Hf228–O247": 2.28, "O232–Hf245": 2.61}, "broken_bonds_angstrom": {"Ga147–O162": 3.34, "O152–Hf222": 3.5, "O153–Hf204": 3.64, "O153–Hf222": 5.89, "O157–Hf245": 3.95, "O162–Hf201": 4.81, "O176–Hf238": 3.01, "Hf178–O186": 3.34, "Hf184–O235": 3.18, "Hf226–O233": 3.3, "O240–Hf263": 2.98}}, {"eV_higher": 1.57, "net_spin_moment_mu_B": 0, "new_bonds_angstrom": {"Ga109–O153": 1.93, "Ga138–O157": 2.01, "Ga139–O153": 1.92, "Ga142–O162": 2.03, "O154–H264": 0.98, "O176–Hf221": 2.2, "Hf177–O182": 2.58, "Hf181–O205": 2.52, "Hf184–O186": 2.45, "O193–Hf222": 2.18, "Hf222–O234": 2.19, "Hf222–O239": 2.39, "Hf228–O247": 2.23, "O232–Hf245": 2.46}, "broken_bonds_angstrom": {"O152–Hf222": 3.54, "O153–Hf204": 3.71, "O153–Hf222": 5.99, "O157–Hf245": 3.95, "O162–Hf201": 4.31, "O171–Hf192": 3.02, "Hf174–O200": 3.21, "O176–Hf238": 3.06, "Hf177–O207": 3.14, "Hf178–O186": 3.25, "Hf184–O235": 3.2, "Hf226–O233": 3.12}}, {"eV_higher": 1.61, "net_spin_moment_mu_B": 0, "new_bonds_angstrom": {"Ga139–O153": 2.11, "Ga142–O153": 2.02, "O157–H264": 1.03, "O164–Hf228": 2.53, "O176–Hf221": 2.25, "Hf181–O205": 2.49, "Hf184–O186": 2.35, "O193–Hf222": 2.11, "Hf222–O234": 2.26, "Hf222–O239": 2.41, "Hf228–O247": 2.4}, "broken_bonds_angstrom": {"O152–Hf222": 3.71, "O153–Hf222": 5.03, "O176–Hf238": 3.02, "Hf178–O186": 3.35, "Hf184–O235": 3.21, "Hf226–O233": 3.25, "O240–Hf263": 3.19}}, {"eV_higher": 1.91, "net_spin_moment_mu_B": 0, "new_bonds_angstrom": {"Ga109–O153": 1.99, "Ga138–O157": 1.8, "Ga139–O153": 1.97, "Ga142–O153": 1.96, "Ga142–O162": 1.89, "O157–H264": 1.03, "O162–Hf204": 2.27, "O164–Hf228": 2.71, "O176–Hf221": 2.25, "Hf181–O205": 2.5, "Hf184–O186": 2.39, "O193–Hf222": 2.13, "Hf222–O234": 2.24, "Hf222–O239": 2.4, "Hf228–O247": 2.33}, "broken_bonds_angstrom": {"Ga138–O153": 2.84, "Ga142–O157": 2.97, "Ga147–O162": 3.91, "O152–Hf222": 3.62, "O153–Hf204": 3.56, "O153–Hf222": 5.96, "O157–Hf245": 4.5, "O162–Hf201": 5.37, "O176–Hf238": 2.95, "Hf178–O186": 3.33, "Hf184–O235": 3.19, "Hf226–O233": 3.24, "O240–Hf263": 3.0}}, {"eV_higher": 2.24, "net_spin_moment_mu_B": 0, "new_bonds_angstrom": {"Ga109–O153": 2.01, "Ga138–O157": 1.97, "Ga139–O153": 2.07, "Ga142–O162": 1.9, "O153–H264": 0.98, "O176–Hf221": 2.21, "Hf181–O205": 2.5, "Hf184–O186": 2.4, "O193–Hf222": 2.17, "Hf222–O234": 2.2, "Hf222–O239": 2.51, "Hf228–O247": 2.25, "O232–Hf245": 2.35}, "broken_bonds_angstrom": {"O152–Hf222": 3.5, "O153–Hf204": 3.77, "O153–Hf222": 6.12, "O157–Hf245": 4.02, "O162–Hf201": 4.17, "O176–Hf238": 2.99, "Hf178–O186": 3.32, "Hf184–O235": 3.2, "Hf226–O233": 3.3, "O240–Hf263": 2.98}}]}, "charge +2": {"r²SCAN": [{"eV_higher": 0.3, "net_spin_moment_mu_B": 0, "new_bonds_angstrom": {"Ga109–O153": 1.97, "Ga139–O153": 1.91, "Ga142–O153": 1.95, "O154–H264": 0.98, "O164–Hf228": 2.72, "O176–Hf221": 2.27, "Hf184–O186": 2.43, "O193–Hf222": 2.1, "Hf222–O234": 2.29, "Hf222–O239": 2.37}, "broken_bonds_angstrom": {"Ga138–O153": 2.33, "O152–Hf222": 3.65, "O153–Hf204": 3.45, "O153–Hf222": 5.93, "O176–Hf238": 3.02, "Hf178–O186": 3.31, "Hf184–O235": 3.04, "Hf226–O233": 3.19, "O240–Hf263": 3.13}}, {"eV_higher": 0.55, "net_spin_moment_mu_B": 0, "new_bonds_angstrom": {"Ga109–O153": 1.95, "N128–H264": 1.01, "Ga139–O153": 1.96, "Ga142–O153": 1.92, "O164–Hf228": 2.6, "O176–Hf221": 2.25, "Hf184–O186": 2.42, "O193–Hf222": 2.1, "Hf222–O234": 2.21, "Hf222–O239": 2.24, "Hf228–O247": 2.47}, "broken_bonds_angstrom": {"N128–Ga141": 3.0, "Ga138–O153": 2.36, "O152–Hf222": 3.77, "O153–Hf204": 3.42, "O153–Hf222": 6.05, "O176–Hf238": 2.97, "Hf178–O186": 3.3, "Hf184–O235": 3.09, "Hf226–O233": 3.25, "O240–Hf263": 3.09}}, {"eV_higher": 0.76, "net_spin_moment_mu_B": 0, "new_bonds_angstrom": {"Ga109–H264": 1.69, "Ga139–O153": 2.03, "Ga142–H264": 1.81, "O164–Hf228": 2.48, "O193–Hf222": 2.12, "Hf222–O234": 2.29, "Hf222–O239": 2.29, "Hf228–O247": 2.53}, "broken_bonds_angstrom": {"O152–Hf222": 3.7, "O153–Hf222": 4.87, "Hf178–O186": 3.09, "Hf184–O235": 3.24, "Hf226–O233": 3.23, "O240–Hf263": 3.06}}, {"eV_higher": 0.86, "net_spin_moment_mu_B": 0, "new_bonds_angstrom": {"Ga109–H264": 1.69, "Ga139–H264": 1.87, "Ga142–O153": 2.06, "O164–Hf228": 2.47, "O193–Hf222": 2.12, "Hf222–O234": 2.3, "Hf222–O239": 2.31, "Hf228–O247": 2.5}, "broken_bonds_angstrom": {"O152–Hf222": 3.71, "O153–Hf222": 4.34, "Hf178–O186": 3.1, "Hf184–O235": 3.23, "Hf226–O233": 3.26, "O240–Hf263": 3.1}}, {"eV_higher": 1.34, "net_spin_moment_mu_B": 0, "new_bonds_angstrom": {"Ga109–O153": 2.07, "Ga139–O153": 2.09, "Ga142–O153": 2.06, "O153–H264": 0.98, "O164–Hf228": 2.57, "O176–Hf221": 2.25, "Hf184–O186": 2.4, "O193–Hf222": 2.1, "Hf222–O234": 2.29, "Hf222–O239": 2.37, "Hf228–O247": 2.48}, "broken_bonds_angstrom": {"Ga138–O153": 2.76, "O152–Hf222": 3.68, "O153–Hf204": 3.55, "O153–Hf222": 6.13, "O176–Hf238": 2.99, "Hf178–O186": 3.32, "Hf184–O235": 3.13, "Hf226–O233": 3.25, "O240–Hf263": 3.13}}]}, "charge +1": {"HSE06": [{"eV_higher": 0.08, "net_spin_moment_mu_B": 1, "new_bonds_angstrom": {"Ga109–O153": 1.95, "Ga139–O153": 1.96, "Ga142–O153": 1.92, "O157–H264": 1.0, "O176–Hf221": 2.19, "Hf184–O186": 2.36, "O193–Hf222": 2.2, "Hf222–O234": 2.33, "Hf228–O247": 2.57}, "broken_bonds_angstrom": {"Ga138–O153": 2.34, "O152–Hf222": 3.42, "O153–Hf204": 3.47, "O153–Hf222": 5.66, "O176–Hf238": 3.05, "Hf178–O186": 3.34, "Hf184–O235": 3.03, "Hf226–O233": 3.19}}], "r²SCAN": [{"eV_higher": 0.17, "net_spin_moment_mu_B": 1, "new_bonds_angstrom": {"Ga109–O153": 1.95, "Ga139–O153": 1.97, "Ga142–O153": 1.92, "O157–H264": 1.01, "O176–Hf221": 2.19, "Hf184–O186": 2.35, "O193–Hf222": 2.21, "Hf222–O234": 2.33, "Hf222–O239": 2.82, "Hf228–O247": 2.5}, "broken_bonds_angstrom": {"Ga138–O153": 2.32, "O152–Hf222": 3.44, "O153–Hf204": 3.46, "O153–Hf222": 5.66, "O176–Hf238": 3.05, "Hf178–O186": 3.35, "Hf184–O235": 3.05, "Hf226–O233": 3.24, "O240–Hf263": 2.89}}, {"eV_higher": 0.31, "net_spin_moment_mu_B": 1, "new_bonds_angstrom": {"Ga109–Ga138": 2.8, "Ga109–H264": 1.92, "Ga139–O153": 2.0, "Ga142–H264": 1.64, "O164–Hf228": 2.54, "O193–Hf222": 2.13, "Hf222–O234": 2.31, "Hf222–O239": 2.31, "Hf228–O247": 2.54}, "broken_bonds_angstrom": {"O152–Hf222": 3.67, "O153–Hf222": 4.84, "Hf178–O186": 3.04, "Hf184–O235": 3.14, "Hf226–O233": 3.22, "O240–Hf263": 2.99}}, {"eV_higher": 0.4, "net_spin_moment_mu_B": 1, "new_bonds_angstrom": {"Ga109–Ga138": 2.83, "Ga139–H264": 1.68, "Ga142–O153": 2.1, "O164–Hf228": 2.58, "O193–Hf222": 2.13, "Hf222–O234": 2.32, "Hf222–O239": 2.33, "Hf228–O247": 2.54}, "broken_bonds_angstrom": {"O152–Hf222": 3.67, "O153–Hf222": 4.03, "Hf178–O186": 3.0, "Hf184–O235": 3.07, "Hf226–O233": 3.26, "O240–Hf263": 2.99}}, {"eV_higher": 0.48, "net_spin_moment_mu_B": 1, "new_bonds_angstrom": {"Ga109–H264": 1.64, "Ga138–H264": 1.78, "Ga142–O153": 2.17, "O164–Hf228": 2.61, "O193–Hf222": 2.13, "Hf222–O234": 2.31, "Hf222–O239": 2.32, "Hf228–O247": 2.54}, "broken_bonds_angstrom": {"O152–Hf222": 3.67, "O153–Hf222": 3.9, "Hf178–O186": 2.95, "Hf184–O235": 3.06, "Hf226–O233": 3.27, "O240–Hf263": 2.93}}, {"eV_higher": 0.94, "net_spin_moment_mu_B": 1, "new_bonds_angstrom": {"Ga138–H264": 1.78, "Ga139–H264": 1.89, "O193–Hf222": 2.72, "Hf204–H264": 2.38}}]}, "charge 0": {"HSE06": [{"eV_higher": 0.07, "net_spin_moment_mu_B": 0, "new_bonds_angstrom": {"Ga109–H264": 1.56, "Ga139–O153": 1.93, "Ga142–O153": 2.02, "Ga142–H264": 1.9, "O164–Hf228": 2.46, "O193–Hf222": 2.1, "Hf222–O234": 2.47, "Hf222–O239": 2.27, "Hf228–O247": 2.57}, "broken_bonds_angstrom": {"O152–Hf222": 3.67, "O153–Hf222": 5.0, "Hf222–O235": 2.93, "Hf226–O233": 3.27, "O240–Hf263": 2.93}}], "r²SCAN": [{"eV_higher": 0.07, "net_spin_moment_mu_B": 0, "new_bonds_angstrom": {"Ga109–H264": 1.55, "Ga139–O153": 1.93, "Ga142–O153": 2.04, "Ga142–H264": 1.86, "O164–Hf228": 2.46, "O193–Hf222": 2.1, "Hf222–O234": 2.47, "Hf222–O239": 2.28, "Hf228–O247": 2.53}, "broken_bonds_angstrom": {"O152–Hf222": 3.66, "O153–Hf222": 5.01, "Hf222–O235": 2.89, "Hf226–O233": 3.31, "O240–Hf263": 2.89}}, {"eV_higher": 0.33, "net_spin_moment_mu_B": 0, "new_bonds_angstrom": {"O153–H264": 0.99, "O164–Hf228": 2.44, "O193–Hf222": 2.16, "Hf222–O234": 2.59, "Hf222–O239": 2.37}, "broken_bonds_angstrom": {"Ga138–O153": 2.61, "O152–Hf222": 3.61, "Hf184–O233": 2.89, "Hf222–O235": 3.16, "Hf226–O233": 3.3}}, {"eV_higher": 0.37, "net_spin_moment_mu_B": 0, "new_bonds_angstrom": {"Ga109–H264": 1.68, "Ga142–H264": 1.77}}, {"eV_higher": 0.81, "net_spin_moment_mu_B": 0, "new_bonds_angstrom": {"Ga109–Ga142": 2.56, "O157–H264": 0.99, "O193–Hf222": 2.66}, "broken_bonds_angstrom": {"Ga142–O157": 2.45, "O152–Hf222": 2.87}}, {"eV_higher": 0.85, "net_spin_moment_mu_B": 0, "new_bonds_angstrom": {"N125–H264": 1.01, "Ga138–Ga139": 2.46, "O193–Hf222": 2.59}, "broken_bonds_angstrom": {"N125–Ga139": 3.07, "O152–Hf222": 2.88}}]}, "charge −1": {"r²SCAN": [{"eV_higher": 0.28, "net_spin_moment_mu_B": 1, "new_bonds_angstrom": {"Ga138–H264": 1.74, "O164–Hf228": 2.8, "O193–Hf222": 2.43, "Hf204–H264": 2.03, "Hf222–O234": 2.81, "Hf228–O247": 2.5}, "broken_bonds_angstrom": {"O152–Hf222": 3.13, "Hf184–O233": 2.86, "Hf226–O233": 3.27}}, {"eV_higher": 0.36, "net_spin_moment_mu_B": 1, "new_bonds_angstrom": {"Ga109–H264": 1.58, "Ga138–H264": 1.83, "Ga139–Ga142": 2.78}}]}, "charge −2": {"HSE06": [{"eV_higher": 0.24, "net_spin_moment_mu_B": 0, "new_bonds_angstrom": {"Ga109–Ga139": 2.66, "Ga141–O153": 2.09, "Ga142–H264": 1.59, "O164–Hf228": 2.41, "Hf187–O232": 2.52, "O193–Hf222": 2.24, "Hf204–H264": 2.07, "Hf222–O239": 2.71, "Hf228–O247": 2.47}, "broken_bonds_angstrom": {"Ga138–O153": 2.62, "O152–Hf222": 3.46, "Hf184–O233": 2.93, "Hf222–O235": 2.99, "Hf226–O233": 3.3}}], "r²SCAN": [{"eV_higher": 0.19, "net_spin_moment_mu_B": 0, "new_bonds_angstrom": {"Ga109–Ga139": 2.65, "Ga141–O153": 2.08, "Ga142–H264": 1.59, "O164–Hf228": 2.42, "O193–Hf222": 2.25, "Hf204–H264": 2.07, "Hf222–O239": 2.7, "Hf228–O247": 2.45}, "broken_bonds_angstrom": {"Ga138–O153": 2.62, "O152–Hf222": 3.45, "Hf184–O233": 2.95, "Hf222–O235": 2.95, "Hf226–O233": 3.34}}, {"eV_higher": 0.29, "net_spin_moment_mu_B": 0, "new_bonds_angstrom": {"Ga109–H264": 1.6, "Ga138–H264": 1.83, "Ga139–Ga142": 2.65, "Ga141–O153": 2.24, "O164–Hf228": 2.43, "O193–Hf222": 2.29, "Hf222–O239": 2.83}, "broken_bonds_angstrom": {"Ga138–O153": 2.53, "O152–Hf222": 3.35, "Hf222–O235": 2.93}}, {"eV_higher": 0.65, "net_spin_moment_mu_B": 0, "new_bonds_angstrom": {"Ga109–Ga138": 2.64, "Ga139–H264": 1.85, "Ga142–H264": 1.57, "Hf204–H264": 2.33}}, {"eV_higher": 0.98, "net_spin_moment_mu_B": 0, "new_bonds_angstrom": {"Ga109–Ga138": 2.53, "N128–H264": 1.05, "Ga138–Ga142": 2.73, "Ga139–Ga142": 2.7, "Ga142–H264": 1.93}, "broken_bonds_angstrom": {"N128–Ga142": 2.97}}, {"eV_higher": 1.04, "net_spin_moment_mu_B": 0, "new_bonds_angstrom": {"Ga109–Ga139": 2.53, "Ga138–Ga139": 2.61, "Ga139–Ga142": 2.53, "O154–H264": 0.97, "O164–Hf228": 2.61, "O193–Hf222": 2.39}, "broken_bonds_angstrom": {"Ga138–O153": 2.44, "Ga139–O154": 2.35, "O152–Hf222": 3.2}}]}}, "run_times": ["r²SCAN relaxation in our DFT code, 28 runs (263 to 264 atoms): 155 to 1,046 s each on 16 vCPUs (AMD EPYC, Intel Xeon, Intel Xeon 6975P-C).", "search of the defect's forms with the learned potential PET-MAD, 6 runs (262 to 264 atoms): 284 to 382 s each on 16 vCPUs (AMD EPYC).", "r²SCAN single point with a search for lower states in our DFT code, 4 runs (263 to 264 atoms): 182 to 479 s each on 32 vCPUs (AMD EPYC, Intel Xeon).", "r²SCAN rough single points on the proposed forms in our DFT code, 16 runs (262 to 264 atoms): 138 to 428 s each on 16 vCPUs (AMD EPYC, AMD EPYC 9755, Intel Xeon, Intel Xeon 6975P-C).", "r²SCAN relaxation in our DFT code, 97 runs (262 to 263 atoms): 13 to 63 s each on one H100.", "relaxations with a learned potential, and not DFT, 29 runs (262 to 264 atoms): 4 to 29 s each on one shared H100.", "r²SCAN single point with a search for lower states in our DFT code, 18 runs (262 to 264 atoms): 17 to 30 s each on one H100.", "HSE06 relaxation in our DFT code (263 atoms): 33 s on one H200.", "HSE06 single point with a search for lower states in our DFT code (263 atoms): 1,140 s on 32 vCPUs (AMD EPYC).", "HSE06 relaxation in our DFT code, 24 runs (262 to 264 atoms): 21 to 49 s each on one H100.", "HSE06 single point with a search for lower states in our DFT code, 18 runs (262 to 264 atoms): 57 to 102 s each on one H100.", "HISS single point with a search for lower states in our DFT code, 14 runs (262 to 263 atoms): 69 to 119 s each on one H100.", "HISS single point with a search for lower states in our DFT code (263 atoms): 1,463 s on 32 vCPUs (AMD EPYC).", "TASK single point with a search for lower states in our DFT code, 14 runs (262 to 263 atoms): 18 to 32 s each on one H100.", "TASK single point with a search for lower states in our DFT code (263 atoms): 170 s on 32 vCPUs (AMD EPYC).", "r²SCAN displacements of hydrogen in our DFT code (263 atoms): 967 s on 16 vCPUs (Intel Xeon 6975P-C)."]}